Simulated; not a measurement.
{"material": "amorphous SiO₂/largely crystalline HfO₂ with an oxide layer of 50% Mg and 50% Y", "family": "dipole layers between amorphous silica and largely crystalline hafnia", "design": {"dopant": "Mg", "codopant": "Y", "share": 50}, "added_cations_1e14_per_cm2": {"Mg": 3.63, "Y": 3.63}, "method": "Learned potentials made this structure. NEP89 quenched the two films, and PET-MAD relaxed them, and then, with every mass set to 25 u, melted the middle of the stack at 5000 K, held it at 3200 K for 4.5 ps, cooled it to 1400 K in 9 ps and then to 100 K, and relaxed it. r²SCAN at 500 eV (PAW, Γ point, dipole correction) then relaxed it for up to 12 steps, towards 0.12 eV/Å. Atoms tagged 0 stayed where the potentials put them, and those tagged 2 moved as one body. The undoped stacks' and crystalline oxides' values were calculated beforehand in the DFT code, with the same PAW files. A threshold shift is the vacuum step of a blank, which is the same stack with a layer of HfO₂, less this stack's.", "check_against_measurements": "This method missed its check: for six elements, differences between mean shifts were 0.32 V off, where 0.25 was allowed and predicting no change gives 0.44. That supports a large change's direction, and not its size. The other quantities are unchecked. Measured with Y alone, in other stacks: −0.14 V for 0.1 nm of its oxide, and −0.22 V for 0.7 nm (Zheng et al., IEEE Transactions on Electron Devices, 2022).", "limits": "There is no silicon channel, gate metal or fixed charge, and the layer was put at the interface by hand. The potentials have no explicit long-range electrostatics. PET-MAD's energies favour large dipoles more than r²SCAN's do, so it probably exaggerates differences between layers. The slab's free faces can set its gap. The melt's height is fixed by an assumed volume for each oxide, which the added thickness mostly repeats.", "note": "This is one small glass. Its step scatters from glass to glass by 0.6 to 1.2 V, depending on the layer, so only the mean of many is a prediction. A state's shares are as the DFT code divides it among the atoms, and another division would give other shares.", "zero_of_the_shifts": "The blank only adds HfO₂ to HfO₂, which should shift nothing, yet its vacuum step lies 0.26 ± 0.05 V from that of the stack with no layer, for an unknown cause. So the zero of these shifts is unsure by about that much, and those from the blank were mostly more negative than the measured ones.", "threshold_shift_of_all_cells_V": {"mean": -0.422, "standard_error": 0.072, "cells": 128, "mean_from_the_stack_with_no_layer": -0.158}, "r2SCAN": {"vacuum_step_hafnia_less_silica_eV": 0.071, "slab_gap_eV": 3.771, "highest_filled_state_shares": {"O": 0.94, "Si": 0.02, "Hf": 0.03, "Mg": 0.0, "Y": 0.0}, "lowest_empty_state_shares": {"O": 0.69, "Si": 0.3, "Hf": 0.0, "Mg": 0.0, "Y": 0.0}, "threshold_shift_V": -1.932, "largest_force_left_eV_per_angstrom": 0.11, "dopants": {"Mg": {"effective_coordination_number": 4.33, "oxygen_bond_angstrom": 2.034, "share_of_its_oxygens_on_Si": 0.43, "share_of_its_oxygens_on_Hf": 0.57}, "Y": {"effective_coordination_number": 4.64, "oxygen_bond_angstrom": 2.216, "share_of_its_oxygens_on_Si": 0.65, "share_of_its_oxygens_on_Hf": 0.41}}, "Si_O_Si_bridges": 40, "oxygens_on_one_Si": 15, "O_O_bonds": 0}, "structure_from_the_learned_potentials": {"cell_angstrom": [10.5, 10.5, 28.0], "elements": "O O O O Si O Si O O O O O Si O O Si Si Si O Si Si O O O Si O Si O O Si O O O Si O O O O O Si Si O O Si O O O O O Si Si O O O O O O Si Si O Si O O O Si Si O O Si O O Si O Hf Hf O O O O O O O O O O O O Hf O O Hf Hf O O O Hf Hf O O Hf O Hf Hf O Hf Hf Hf Hf O O Hf O Hf O O O O O O O O O O Hf O O O O Hf Hf Hf Hf O O O O Hf O Hf O O Hf O O Mg O O O O Mg O O O Mg Y O O Y Y Mg Y O", "tags": "010011110010000101000110111100010010000011101100100010111111000110101101212112222211122112221222111211121121112222121111211121222112122222212111111111111111111111", "positions_angstrom": [[7.958, 3.794, 7.361], [6.364, 8.661, 9.692], [5.118, 6.359, 5.061], [9.864, 5.05, 5.81], [2.94, 9.465, 9.406], [1.19, 2.822, 9.67], [4.394, 3.568, 10.016], [4.574, 5.784, 13.545], [9.252, 0.925, 7.512], [0.346, 1.408, 5.379], [6.995, 1.585, 12.28], [6.62, 9.999, 7.375], [1.799, 3.466, 8.323], [5.679, 4.941, 7.15], [5.818, 0.955, 5.202], [9.816, 7.65, 14.252], [1.825, 1.175, 6.057], [6.432, 8.926, 11.352], [1.164, 7.209, 6.268], [4.845, 2.131, 5.752], [5.746, 4.946, 5.517], [5.938, 3.563, 9.391], [9.485, 1.259, 11.285], [1.703, 10.051, 6.062], [2.099, 1.781, 10.582], [6.28, 7.53, 12.158], [10.383, 7.045, 11.366], [0.636, 5.713, 11.81], [5.318, 7.782, 7.39], [0.31, 5.913, 6.842], [3.46, 8.271, 5.716], [3.702, 2.183, 10.603], [8.858, 8.914, 8.541], [5.643, 9.071, 8.324], [3.249, 8.351, 10.483], [2.117, 8.838, 8.141], [7.311, 4.863, 5.052], [4.976, 3.59, 5.0], [1.847, 2.175, 7.345], [2.095, 8.552, 6.542], [9.604, 7.556, 9.156], [9.656, 2.694, 13.438], [7.658, 0.741, 9.608], [9.296, 1.217, 5.883], [10.288, 7.968, 12.707], [3.322, 3.97, 8.827], [4.357, 10.012, 8.642], [9.771, 6.56, 7.867], [8.927, 6.846, 10.484], [6.4, 3.652, 7.834], [5.002, 7.804, 5.79], [8.697, 2.614, 5.306], [0.461, 7.884, 10.028], [8.28, 0.032, 5.333], [0.224, 0.142, 13.331], [7.858, 9.661, 11.593], [4.581, 4.476, 11.345], [8.326, 10.428, 8.419], [8.675, 10.043, 15.634], [4.348, 2.936, 13.557], [6.719, 10.214, 5.737], [3.318, 1.574, 5.479], [5.481, 2.404, 7.262], [1.409, 2.03, 12.041], [10.429, 1.495, 12.602], [8.514, 4.124, 5.864], [2.11, 0.266, 9.995], [6.064, 8.851, 5.113], [7.956, 0.762, 11.289], [5.207, 9.811, 11.912], [1.253, 4.799, 7.574], [5.002, 4.313, 12.963], [6.275, 2.465, 21.176], [9.161, 9.317, 18.849], [7.74, 2.463, 22.568], [2.105, 1.132, 15.878], [10.135, 4.302, 19.312], [1.022, 5.966, 21.179], [1.023, 9.47, 21.176], [1.025, 2.469, 21.186], [8.998, 9.479, 20.978], [3.786, 7.719, 22.935], [7.35, 1.476, 18.209], [7.64, 0.699, 15.154], [1.944, 2.902, 18.115], [6.592, 4.211, 22.998], [3.75, 9.48, 20.979], [0.862, 1.025, 17.42], [4.695, 4.188, 19.24], [3.785, 4.217, 22.945], [5.162, 7.714, 21.469], [7.745, 5.962, 22.567], [7.565, 4.212, 18.904], [1.348, 7.718, 22.988], [9.001, 2.466, 20.986], [5.156, 0.716, 21.468], [6.184, 4.305, 17.449], [5.319, 9.689, 17.309], [1.271, 4.218, 15.365], [10.406, 0.719, 21.47], [4.86, 0.698, 19.4], [6.342, 7.729, 17.418], [3.731, 9.474, 18.694], [6.598, 7.714, 22.994], [3.744, 6.127, 18.889], [6.212, 1.107, 16.59], [7.745, 9.467, 22.565], [3.672, 2.264, 18.889], [9.948, 0.783, 19.291], [2.439, 0.535, 18.701], [2.495, 5.966, 22.565], [6.272, 9.465, 21.179], [2.493, 2.467, 22.573], [9.032, 4.218, 22.942], [2.224, 5.714, 17.702], [1.341, 0.716, 22.997], [10.004, 2.626, 17.251], [2.506, 7.806, 19.125], [2.822, 8.804, 16.805], [6.832, 3.127, 15.955], [9.032, 0.715, 22.943], [10.242, 7.608, 19.326], [7.468, 5.96, 17.087], [8.827, 5.969, 18.766], [6.589, 0.716, 22.994], [0.551, 7.815, 15.296], [3.783, 0.719, 22.941], [1.344, 4.22, 23.0], [10.41, 7.719, 21.466], [8.829, 2.551, 18.891], [1.216, 7.628, 17.529], [10.409, 4.215, 21.474], [9.136, 6.164, 14.181], [8.999, 5.968, 20.982], [9.037, 7.72, 22.935], [3.752, 5.964, 20.982], [2.494, 9.47, 22.563], [3.75, 2.471, 20.987], [5.157, 4.212, 21.473], [10.2, 6.076, 17.284], [6.274, 5.962, 21.183], [0.788, 4.314, 17.242], [5.047, 7.76, 19.219], [4.679, 2.522, 17.122], [5.178, 0.999, 12.984], [10.106, 0.195, 15.908], [7.762, 7.759, 18.947], [8.66, 8.74, 14.622], [3.281, 8.915, 13.925], [4.452, 9.207, 15.478], [8.067, 9.413, 17.054], [5.019, 6.007, 17.339], [0.385, 9.448, 17.824], [7.618, 2.628, 14.027], [0.179, 4.602, 13.621], [6.621, 4.3, 13.307], [5.948, 7.856, 15.447], [6.792, 6.462, 14.02], [3.971, 7.721, 12.383], [3.626, 2.212, 15.292], [1.524, 9.808, 14.757], [4.912, 0.676, 14.982]]}, "structure_after_r2SCAN": {"cell_angstrom": [10.5, 10.5, 28.0], "elements": "O O O O Si O Si O O O O O Si O O Si Si Si O Si Si O O O Si O Si O O Si O O O Si O O O O O Si Si O O Si O O O O O Si Si O O O O O O Si Si O Si O O O Si Si O O Si O O Si O Hf Hf O O O O O O O O O O O O Hf O O Hf Hf O O O Hf Hf O O Hf O Hf Hf O Hf Hf Hf Hf O O Hf O Hf O O O O O O O O O O Hf O O O O Hf Hf Hf Hf O O O O Hf O Hf O O Hf O O Mg O O O O Mg O O O Mg Y O O Y Y Mg Y O", "tags": "010011110010000101000110111100010010000011101100100010111111000110101101212112222211122112221222111211121121112222121111211121222112122222212111111111111111111111", "positions_angstrom": [[7.958, 3.794, 7.361], [6.417, 8.601, 9.629], [5.118, 6.359, 5.061], [9.864, 5.05, 5.81], [2.96, 9.422, 9.408], [1.205, 2.796, 9.655], [4.387, 3.58, 9.967], [4.671, 5.681, 13.513], [9.252, 0.925, 7.512], [0.346, 1.408, 5.379], [6.969, 1.548, 12.09], [6.62, 9.999, 7.375], [1.799, 3.466, 8.323], [5.679, 4.941, 7.15], [5.818, 0.955, 5.202], [9.871, 7.412, 14.03], [1.825, 1.175, 6.057], [6.548, 8.825, 11.294], [1.164, 7.209, 6.268], [4.845, 2.131, 5.752], [5.746, 4.946, 5.517], [5.941, 3.558, 9.382], [9.462, 1.279, 11.034], [1.703, 10.051, 6.062], [2.124, 1.758, 10.552], [6.442, 7.405, 12.041], [10.519, 6.946, 11.208], [0.777, 5.582, 11.495], [5.318, 7.782, 7.39], [0.31, 5.913, 6.842], [3.46, 8.271, 5.716], [3.713, 2.184, 10.551], [8.858, 8.914, 8.541], [5.643, 9.071, 8.324], [3.308, 8.247, 10.393], [2.117, 8.838, 8.141], [7.311, 4.863, 5.052], [4.976, 3.59, 5.0], [1.847, 2.175, 7.345], [2.095, 8.552, 6.542], [9.614, 7.567, 9.13], [9.612, 2.519, 13.279], [7.543, 0.729, 9.496], [9.296, 1.217, 5.883], [10.502, 7.812, 12.574], [3.326, 3.965, 8.775], [4.357, 10.012, 8.642], [9.771, 6.56, 7.867], [9.0, 6.799, 10.439], [6.4, 3.652, 7.834], [5.002, 7.804, 5.79], [8.697, 2.614, 5.306], [0.511, 7.881, 9.917], [8.28, 0.032, 5.333], [0.168, -0.059, 12.918], [7.946, 9.638, 11.462], [4.526, 4.545, 11.251], [8.305, 10.41, 8.378], [8.587, 9.856, 15.242], [4.391, 2.864, 13.337], [6.719, 10.214, 5.737], [3.318, 1.574, 5.479], [5.481, 2.404, 7.262], [1.379, 2.031, 11.989], [10.38, 1.376, 12.393], [8.514, 4.124, 5.864], [2.147, 0.223, 10.026], [6.064, 8.851, 5.113], [7.944, 0.737, 11.129], [5.297, 9.678, 11.825], [1.253, 4.799, 7.574], [5.059, 4.256, 12.83], [6.169, 2.363, 20.749], [9.063, 9.227, 18.438], [7.634, 2.361, 22.142], [1.994, 0.995, 15.442], [10.042, 4.19, 18.882], [0.916, 5.864, 20.752], [0.917, 9.368, 20.749], [0.919, 2.366, 20.759], [8.892, 9.376, 20.551], [3.68, 7.617, 22.508], [7.286, 1.288, 17.87], [7.525, 0.484, 14.754], [1.851, 2.776, 17.681], [6.486, 4.109, 22.571], [3.643, 9.378, 20.553], [0.764, 0.907, 16.99], [4.608, 4.086, 18.818], [3.679, 4.115, 22.519], [5.056, 7.612, 21.042], [7.639, 5.86, 22.141], [7.471, 4.111, 18.446], [1.242, 7.616, 22.561], [8.895, 2.364, 20.56], [5.05, 0.614, 21.041], [6.06, 4.18, 17.04], [5.245, 9.565, 16.964], [1.311, 4.07, 15.001], [10.3, 0.616, 21.044], [4.761, 0.602, 18.975], [6.226, 7.624, 17.048], [3.618, 9.368, 18.309], [6.492, 7.611, 22.567], [3.651, 6.018, 18.481], [6.144, 0.929, 16.255], [7.639, 9.365, 22.138], [3.566, 2.153, 18.488], [9.872, 0.69, 18.868], [2.345, 0.435, 18.276], [2.389, 5.864, 22.138], [6.166, 9.363, 20.752], [2.387, 2.365, 22.146], [8.926, 4.115, 22.515], [2.102, 5.594, 17.35], [1.235, 0.613, 22.57], [9.905, 2.511, 16.815], [2.42, 7.691, 18.767], [2.739, 8.71, 16.465], [6.805, 2.958, 15.631], [8.926, 0.613, 22.516], [10.136, 7.492, 18.9], [7.356, 5.854, 16.554], [8.724, 5.85, 18.33], [6.483, 0.614, 22.567], [0.558, 7.659, 15.087], [3.677, 0.616, 22.515], [1.238, 4.117, 22.573], [10.304, 7.616, 21.039], [8.739, 2.434, 18.469], [1.11, 7.504, 17.206], [10.303, 4.113, 21.047], [9.263, 5.919, 13.866], [8.893, 5.866, 20.555], [8.931, 7.617, 22.508], [3.646, 5.861, 20.555], [2.388, 9.368, 22.136], [3.644, 2.368, 20.56], [5.051, 4.11, 21.046], [10.088, 5.942, 16.868], [6.167, 5.859, 20.756], [0.7, 4.19, 16.848], [4.952, 7.646, 18.817], [4.62, 2.41, 16.746], [5.203, 0.901, 12.789], [10.01, 0.033, 15.481], [7.674, 7.62, 18.521], [8.641, 8.458, 14.33], [3.225, 8.757, 13.615], [4.356, 9.11, 15.16], [7.964, 9.303, 16.673], [4.916, 5.901, 16.925], [0.285, 9.346, 17.439], [7.614, 2.54, 13.8], [0.296, 4.345, 13.222], [6.682, 4.22, 13.06], [5.88, 7.825, 15.084], [6.918, 6.315, 13.951], [4.111, 7.53, 12.24], [3.532, 2.108, 14.981], [1.461, 9.632, 14.382], [4.796, 0.553, 14.699]]}, "run_times": ["melt and quench of 2 cells with the learned potential PET-MAD, 64 runs (162 atoms): 3,751 to 5,517 s each on 4 vCPUs (AMD EPYC).", "r²SCAN relaxation, 128 runs (162 atoms): 134 to 1,151 s each on 16 vCPUs (AMD EPYC, Intel Xeon).", "HSE06 single point, 4 runs (162 atoms): 426 to 586 s each on 16 vCPUs (AMD EPYC)."]}